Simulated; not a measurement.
{"formula": "Zr2P3S", "space_group": "P4mm", "property": "electric field gradients and quadrupole couplings", "method": {"name": "r²SCAN", "program": "dft", "known_error": "In our tests on 74 crystals, 83 quadrupole couplings of various elements lay typically 10% from the measured ones, and within 25% four times in five, though small ones can be far off."}, "notes": ["The gradients are for atoms at rest. Vzz is the tensor's principal value of largest size. A coupling is the size of eQVzz/h, for the isotope's tabulated quadrupole moment Q (Stone, IAEA, INDC(NDS)-0833, 2021). A site's number counts its element's sites in the structure's order."], "structure": {"cell": {"a": 3.603, "c": 7.849}, "sites": [["Zr", "1a", 0, 0, 0], ["Zr", "1b", 0.5, 0.5, 0.4688], ["P", "1a", 0, 0, 0.3558], ["P", "2c", 0.5, 0, 0.7363], ["S", "1b", 0.5, 0.5, 0.1105]], "relaxed_in": "r²SCAN", "starting_structure": "a calculated one from the Materials Project"}, "values": {"sites": {"Zr1": {"Vzz_1e21_V_per_m2": -5.42, "asymmetry": 0.0, "isotope": "91Zr", "quadrupole_coupling_size_MHz": 23.1, "highest_NQR_line_MHz": 6.92}, "Zr2": {"Vzz_1e21_V_per_m2": 4.12, "asymmetry": 0.0, "isotope": "91Zr", "quadrupole_coupling_size_MHz": 17.5, "highest_NQR_line_MHz": 5.26}, "P1": {"Vzz_1e21_V_per_m2": -0.41, "asymmetry": 0.0}, "P2": {"Vzz_1e21_V_per_m2": -8.87, "asymmetry": 0.01}, "S": {"Vzz_1e21_V_per_m2": -3.51, "asymmetry": 0.0, "Vzz_axis": "along c (towards a neighbouring Zr)", "isotope": "33S", "quadrupole_coupling_size_MHz": 5.9, "highest_NQR_line_MHz": 2.95}}}, "ground_state": {"method": "r²SCAN", "program": "dft", "energy_above_hull_meV_per_atom": 37, "magnetic_order": "none"}, "notes_on_the_results": {"notes": ["By Löwdin's projections, S's p orbital along the axis of Vzz holds 1.59 electrons, and the two across it 1.51 each on average. These counts move charge from anions to cations, so they compare only between sites with like neighbours, and to about 0.03 electron. In our tests an imbalance of under 0.2 electron followed the gradient poorly.", "At Zr1, Zr2, P1 and P2, a coarser mesh of k-points may change the gradient by up to a quarter, or by 0.04 × 10²¹ V/m² where it is small."]}, "run_times": {"this_property": ["r²SCAN single point with electric field gradients (6 atoms, 3,888 k-points): 12 s on 16 vCPUs (AMD EPYC).", "r²SCAN single point with electric field gradients (6 atoms, 1,800 k-points): 19 s on 4 vCPUs (AMD EPYC).", "r²SCAN single point (6 atoms, 968 k-points): 17 s on 4 vCPUs (AMD EPYC).", "Together these used 5.6 vCPU-minutes."]}}